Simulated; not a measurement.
{"formula": "NaCeSiS4", "space_group": "P2_1/m", "property": "band gap", "method": {"name": "HSE06, without phonons or spin–orbit coupling", "program": "dft", "known_error": "We have no test on such magnets, and in our tests on 44 magnetic insulators of 3d metals HSE06 missed the measured gap by 0.7 eV on average."}, "notes": ["Whether the gap is direct is judged in the zone of the magnetic cell, which is twice as large as the crystal's primitive cell and folds its bands.", "The remaining notes are on the crystal's structure and ground state.", "r²SCAN leaves the 4f electron of trivalent Ce at the Fermi level, which can make an insulator a metal. A partly filled 4f shell has several states in r²SCAN, and a calculation can end in one that is up to 0.1 eV per atom above the lowest.", "r²SCAN can choose the wrong magnetic order, or give one to a crystal that really has none."], "structure": {"cell": {"a": 6.543, "b": 6.549, "c": 8.018, "beta": 105.44}, "sites": [["Na", "2e", 0.2527, 0.25, 0.0589], ["Ce", "2e", 0.2317, 0.25, 0.5559], ["Si", "2e", 0.7737, 0.25, 0.6985], ["S", "2e", 0.5704, 0.25, 0.8606], ["S", "2e", 0.6061, 0.25, 0.4305], ["S", "4f", 0.0139, 0.001, 0.2563]], "relaxed_in": "r²SCAN", "starting_structure": "a calculated one from the Alexandria database"}, "values": {"band_gap_eV": 3.45, "gap_type": "indirect", "least_direct_gap_eV": 3.54}, "ground_state": {"method": "r²SCAN", "program": "dft", "energy_above_hull_meV_per_atom": 0, "band_gap_eV": 0.97, "magnetic_order": "antiferromagnetic"}, "run_times": {"this_property": ["HSE06 single point with band energies (28 atoms, 12 k-points, bands at 4 k-points, spin-polarised): 29 min on 32 vCPUs (Intel Xeon)."]}}